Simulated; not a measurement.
{"step": "CoH(PF3)4* → CoH(PF3)3* + PF3*", "face": "CoSi₂(110)", "about": "Part of a network of reactions for the thermal atomic layer deposition of CoSi2 on itself. The slab was cut from the crystal at rev-vdW-DF2's lattice (a = 5.349 Å), and is 7.6 Å thick, with its lowest 60% of atoms held and Co and Si outermost. In rev-vdW-DF2 its surface energy is 16% above that of the lowest face that was tried, (111), at chemical potentials midway between those of the film's equilibria with its two neighbouring solids. In rev-vdW-DF2's tests of this slab with Cl, CO and an adatom, a finer k-mesh than the energies' moved an energy of adsorption by up to 0.03 eV (1.8%), a wider cell (where the site was the same) by 0.02 eV (1.3%), and more held layers by 0.03 eV (1.8%), where the percentages are of those energies' mean size.", "method": "Plane-wave PAW DFT in our DFT code. rev-vdW-DF2 made the structures and vibrations, from starts that learned potentials proposed, and r²SCAN+rVV10, optB88-vdW and RPBE are single points on those structures. optB88-vdW is close kin to rev-vdW-DF2, so their agreement shows little, and RPBE has no dispersion, so it binds large fragments too weakly. A star marks what is adsorbed. Each fragment is alone in its cell on a clean face, where a film that grows is crowded and rough. Energies are electronic, with no zero-point energy unless they say so. The slab is Co40Si80, with its lowest 72 atoms held, in a cell of 1.62 nm² by 27.5 Å, with a dipole correction. Its k-mesh is 2×2 shifted for structures and 2×2 shifted for energies, which are extrapolated from a Gaussian smearing of 0.2 eV. Each energy had a search for lower electronic states. rev-vdW-DF2's also tested for a magnet, and the other methods have spin only where it found one. Wavenumbers are with the slab held still, so by the reduced mass the stretch of a bond to one of its atoms is too low, by up to about half where that atom is much the lighter. Reactants and products are each at their lowest found, and apart, from runs that aren't among those timed here. For a metal complex that any cycle doses, a whole silane, H2, O2, O3 and N2O, that is only among the forms in which it lands from the gas. Free molecules and solids were relaxed in rev-vdW-DF2 too, in cells and meshes of their own, and each method has one cutoff for them and the slab. Atoms count as bonded within 1.22 times the sum of their covalent radii plus 0.1 Å, and hollows of different stacking aren't told apart.", "search": "The learned potential PET-MAD began 18 scans and 40 guesses with the bonds half made, and refined the lowest, which it also tried at 24 other places. Another learned potential climbed from 32 copies of the lowest tops. DFT tried 2 of the lowest paths, and a lower one may exist. Moves between sites and conformers are taken to be faster than the step. One calculator jumped between all these structures, which is the likely cause of any warning on its trajectory's energy.", "known_errors": ["Against 15 barriers of small molecules on Ru, Rh, Ir and NiAl, derived from measurements (three are those of functionals that match molecular beams, one of them RPBE), the mean absolute error was 0.41 eV (46% of the mean size) in rev-vdW-DF2, 0.50 (55%) in r²SCAN+rVV10, 0.35 (39%) in optB88-vdW and 0.16 (18%) in RPBE. On average rev-vdW-DF2 put the 7 from the gas 0.56 eV (77%) too low, the 5 splittings on the surface 0.29 eV (31%) too low and the 3 recombinations 0.28 eV (22%) too high. In rev-vdW-DF2, 29 differences between them of over 0.2 eV (0.87 on average) were 58% off, and 86% had the right sign. So rev-vdW-DF2 missed our pass mark (0.2 eV and 25%, with differences under 50% off and 85% right in sign). RPBE met it. Trends between faces are barely tested. No measured case had a halogen, a precursor or a large ligand, or was on Mo or a silicide.", "In all 26 whole reactions that were checked against tabulated enthalpies (of metal halides, carbonyls and RuO₄), all four methods put the way from the gaseous precursor to the film too far uphill, by a mean 1.6 to 1.9 eV a molecule (47% to 57% of the mean size). Their spread doesn't show this error, and how it's shared among the steps is unknown.", "A random 162 steps were searched again on PET-MAD alone, about three times as hard and from another seed. In rev-vdW-DF2 its top was over 0.1 eV lower (about 14% of a typical barrier) in 24, and that much higher in 11. Only 10 of the lower ones were converged saddles that lead to the products, and those were at most 0.5 eV lower.", "As a test of the program alone, VASP made r²SCAN+rVV10 single points on the same structures for 1099 steps of smaller fragments without spin. Its barriers differed from our DFT code's by a mean 0.004 eV (0.6% of their mean size), and by at most 0.03."], "outcome": "The top is a saddle that was converged on DFT's forces, with a negative curvature along its mode. DFT relaxations from its two sides gave the structures before and after it. Those could stop at 0.05 eV/Å, so either may be a shelf and no true minimum.", "reaction_energy_eV": {"rev-vdW-DF2": -2.35, "r²SCAN+rVV10": -2.77, "optB88-vdW": -2.2, "signs": "agree"}, "in_rev-vdW-DF2": {"apart": {"CoH(PF3)4*": "no bond to the slab", "CoH(PF3)3*": "Co to 2 Co and 2 Si; P to 1 Co; H to 1 Co", "PF3*": "P to 1 Co"}, "along_the_path": {"before": {"eV_against_the_top_on_the_structures_mesh": -1.45, "parting_Co1–P11_Å": 2.07, "bonded": "no bond to the slab"}, "top": {"eV_against_the_top_on_the_structures_mesh": 0.0, "parting_Co1–P11_Å": 3.48, "bonded": "H to 1 Co"}, "after": {"eV_against_the_top_on_the_structures_mesh": -3.62, "parting_Co1–P11_Å": 6.16, "bonded": "Co to 2 Co and 2 Si; P to 1 Co (×2); H to 1 Co"}}, "at_the_top": {"bonds_to_the_slab_Å": {"H18–Co(s)": [1.76]}, "own_bonds_Å": {"Co1–P3": 2.06, "F2–P3": 1.58, "P3–F4": 1.58, "P3–F5": 1.59, "Co1–P7": 2.06, "F6–P7": 1.58, "P7–F8": 1.58, "P7–F9": 1.59, "F10–P11": 1.59, "P11–F12": 1.59, "P11–F13": 1.59, "Co1–P15": 2.09, "F14–P15": 1.58, "P15–F16": 1.57, "P15–F17": 1.58, "Co1–H18": 1.6}, "bader_charge_e": -0.28, "bader_charges_e": {"Co1": 0.16, "F2": -0.79, "P3": 2.33, "F4": -0.81, "F5": -0.81, "F6": -0.8, "P7": 2.34, "F8": -0.79, "F9": -0.82, "F10": -0.81, "P11": 2.36, "F12": -0.78, "F13": -0.81, "F14": -0.79, "P15": 2.36, "F16": -0.78, "F17": -0.79}, "work_function_eV": {"clean": 5.1, "with_it": 5.23}, "d_band_centre_of_the_bonded_atoms_when_clean_eV": -1.15, "largest_move_of_a_slab_atom_Å": 0.15, "wavenumbers_cm-1": "50i 12 16 21 22 31 38 42 43 46 49 50 59 67 69 85 90 104 157 172 183 204 208 211 291 308 312 314 332 340 346 349 363 375 377 448 465 489 500 509 614 776 782 793 797 797 801 803 810 815 837 842 866 1517", "structure_Å": "Co1 0.00 0.00 3.41; F2 2.72 -0.01 4.98; P3 2.05 0.02 3.54; F4 2.80 1.31 3.02; F5 3.01 -1.05 2.87; F6 -0.55 3.03 3.17; P7 -1.22 1.65 3.54; F8 -1.77 2.08 4.96; F9 -2.58 1.86 2.74; F10 -0.33 -4.55 2.88; P11 -1.07 -3.31 3.54; F12 -1.21 -3.92 5.00; F13 -2.55 -3.61 3.06; F14 -1.73 -1.00 5.90; P15 -0.29 -0.60 5.39; F16 0.06 0.45 6.51; F17 0.51 -1.82 5.99; H18 0.22 0.47 1.90; Co(s) 0.05 0.37 0.15"}}, "notes": ["CoH(PF3)4* is taken as it lands from the gas, with no full bond from its Co to the slab. A form with one may be much lower, and may be the one in which it lands on another face.", "Whatever has over nine atoms other than H is in a wider cell than the rest. Each energy is taken against its own cell's clean slab.", "In RPBE the reactant lies above the free molecule at this structure, so that method's rates here mean little."], "run_times": ["a search for a fragment's poses with the learned potential PET-MAD (138 atoms): 1,746 s on 16 vCPUs (Intel Xeon).", "a search for a step's saddles with the learned potential PET-MAD (138 atoms): 5,301 s on 16 vCPUs (Intel Xeon).", "rev-vdW-DF2 search for a saddle and its ends in our DFT code, with the learned potential PET-MAD choosing the steps, 3 runs (138 atoms): 518 to 7,074 s each on 16 vCPUs (AMD EPYC, Intel Xeon).", "rev-vdW-DF2 relaxation of a slab in our DFT code (120 atoms): 55 s on 16 vCPUs (AMD EPYC).", "rev-vdW-DF2 single point on a slab in our DFT code, with a search for lower electronic states, 3 runs (120 to 138 atoms): 70 to 513 s each on 16 vCPUs (AMD EPYC, Intel Xeon).", "r²SCAN+rVV10 single point on a slab in our DFT code, with a search for lower electronic states, 2 runs (120 to 138 atoms): 239 to 431 s each on 16 vCPUs (AMD EPYC, Intel Xeon).", "optB88-vdW single point on a slab in our DFT code, with a search for lower electronic states, 2 runs (120 to 138 atoms): 33 to 67 s each on 16 vCPUs (AMD EPYC).", "RPBE single point on a slab in our DFT code, with a search for lower electronic states, 2 runs (120 to 138 atoms): 49 to 81 s each on 16 vCPUs (AMD EPYC, Intel Xeon).", "searches for saddles and their ends with a learned potential, and not DFT (138 atoms): 55 s on one shared H100.", "rev-vdW-DF2 relaxation of a held top in our DFT code, with the learned potential PET-MAD choosing the steps (138 atoms): 386 s on 16 vCPUs (Intel Xeon).", "rev-vdW-DF2 force constants of an adsorbate by finite differences in our DFT code, 3 runs (138 atoms): 1,256 to 2,176 s each on 16 vCPUs (Intel Xeon)."]}